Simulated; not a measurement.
{"material": "amorphous SiO₂/largely crystalline HfO₂ with an oxide layer of 75% Ca and 25% Sn", "family": "dipole layers between amorphous silica and largely crystalline hafnia", "design": {"dopant": "Sn", "codopant": "Ca", "share": 75}, "added_cations_1e14_per_cm2": {"Ca": 5.44, "Sn": 1.81}, "method": "Learned potentials made this structure. NEP89 quenched the two films, and PET-MAD relaxed them, and then, with every mass set to 25 u, melted the middle of the stack at 5000 K, held it at 3200 K for 4.5 ps, cooled it to 1400 K in 9 ps and then to 100 K, and relaxed it. r²SCAN at 500 eV (PAW, Γ point, dipole correction) then relaxed it for up to 12 steps, towards 0.12 eV/Å. Atoms tagged 0 stayed where the potentials put them, and those tagged 2 moved as one body. The undoped stacks' and crystalline oxides' values were calculated beforehand in the DFT code, with the same PAW files. A threshold shift is the vacuum step of a blank, which is the same stack with a layer of HfO₂, less this stack's.", "check_against_measurements": "This method missed its check: for six elements, differences between mean shifts were 0.32 V off, where 0.25 was allowed and predicting no change gives 0.44. That supports a large change's direction, and not its size. The other quantities are unchecked. No measured shift was compared for Ca. No measured shift was compared for Sn.", "limits": "There is no silicon channel, gate metal or fixed charge, and the layer was put at the interface by hand. The potentials have no explicit long-range electrostatics. PET-MAD's energies favour large dipoles more than r²SCAN's do, so it probably exaggerates differences between layers. The slab's free faces can set its gap. The melt's height is fixed by an assumed volume for each oxide, which the added thickness mostly repeats.", "note": "This is one small glass. Its step scatters from glass to glass by 0.6 to 1.2 V, depending on the layer, so only the mean of many is a prediction. A state's shares are as the DFT code divides it among the atoms, and another division would give other shares.", "zero_of_the_shifts": "The blank only adds HfO₂ to HfO₂, which should shift nothing, yet its vacuum step lies 0.26 ± 0.05 V from that of the stack with no layer, for an unknown cause. So the zero of these shifts is unsure by about that much, and those from the blank were mostly more negative than the measured ones.", "threshold_shift_of_all_cells_V": {"mean": -0.666, "standard_error": 0.08, "cells": 123, "mean_from_the_stack_with_no_layer": -0.394}, "r2SCAN": {"vacuum_step_hafnia_less_silica_eV": -1.61, "slab_gap_eV": 3.511, "highest_filled_state_shares": {"Si": 0.04, "O": 0.94, "Hf": 0.0, "Ca": 0.01, "Sn": 0.0}, "lowest_empty_state_shares": {"Si": 0.0, "O": 0.43, "Hf": 0.51, "Ca": 0.0, "Sn": 0.06}, "threshold_shift_V": -0.174, "largest_force_left_eV_per_angstrom": 0.061, "dopants": {"Ca": {"effective_coordination_number": 4.84, "oxygen_bond_angstrom": 2.336, "share_of_its_oxygens_on_Si": 0.67, "share_of_its_oxygens_on_Hf": 0.46}, "Sn": {"effective_coordination_number": 5.3, "oxygen_bond_angstrom": 2.045, "share_of_its_oxygens_on_Si": 0.18, "share_of_its_oxygens_on_Hf": 0.82}}, "Si_O_Si_bridges": 40, "oxygens_on_one_Si": 16, "O_O_bonds": 0}, "structure_from_the_learned_potentials": {"cell_angstrom": [10.5, 10.5, 29.0], "elements": "Si Si Si O O Si O Si O O O O O Si O Si O Si O O O Si O O Si O O O O O Si Si Si O Si Si O Si O O O O Si O Si O O O O O Si Si O O O Si Si O O O Si O O Si O O O O O O O O O O Hf O Hf Hf Hf O O Hf O O O O O O Hf Hf O Hf Hf O O Hf Hf O O Hf Hf Hf O O O Hf O Hf O Hf Hf O O O O O Hf O O Hf O O O O O O O O O O Hf O O O O O Hf O O Hf O O O Hf Ca O O Ca Sn O O Ca O O Ca O O O Ca O Ca Sn", "tags": "011111111000010101011101111100100011001111100111110000000001000010010111211122221121122112212122121221212111221211121122111121211211222121222221111111111111111111", "positions_angstrom": [[6.223, 4.49, 6.652], [6.258, 4.282, 9.777], [8.579, 2.731, 10.871], [3.987, 4.896, 12.564], [7.608, 8.629, 13.455], [2.438, 5.208, 9.749], [0.891, 5.096, 9.305], [0.218, 6.105, 14.15], [10.169, 4.838, 14.977], [4.187, 0.811, 6.001], [7.568, 8.087, 6.103], [6.368, 3.982, 8.18], [7.666, 4.291, 5.904], [6.47, 6.793, 16.318], [9.73, 7.758, 7.584], [5.289, 9.768, 11.264], [4.166, 2.169, 8.195], [1.427, 0.264, 14.675], [9.373, 4.705, 7.838], [7.672, 4.027, 10.504], [3.75, 2.303, 12.634], [3.202, 8.934, 12.921], [4.89, 8.663, 6.456], [9.453, 6.68, 13.186], [8.599, 7.929, 12.398], [3.31, 5.912, 8.652], [7.665, 7.361, 11.091], [6.836, 10.133, 10.961], [3.679, 10.112, 8.295], [10.27, 10.38, 7.312], [7.452, 0.105, 9.492], [9.988, 9.17, 8.325], [6.169, 7.696, 6.912], [6.127, 0.39, 8.477], [6.391, 7.32, 10.085], [3.95, 3.53, 11.625], [9.416, 6.224, 5.554], [9.2, 7.764, 6.049], [10.006, 3.162, 10.221], [2.758, 3.792, 10.541], [2.609, 9.646, 14.223], [8.603, 2.398, 12.426], [2.788, 5.994, 12.539], [8.571, 9.499, 9.002], [10.389, 3.931, 8.851], [5.116, 8.267, 10.622], [8.174, 1.486, 9.865], [5.854, 5.815, 10.045], [2.487, 6.358, 10.992], [2.574, 0.876, 17.953], [9.216, 4.729, 6.208], [3.746, 9.859, 6.675], [6.428, 7.874, 8.535], [5.076, 3.48, 6.046], [2.205, 9.547, 6.134], [0.645, 10.102, 5.978], [0.906, 2.618, 6.309], [0.977, 9.071, 8.946], [0.717, 1.18, 5.506], [5.252, 3.344, 10.65], [3.995, 2.358, 6.575], [5.842, 6.102, 6.614], [2.51, 2.918, 6.183], [4.596, 0.791, 8.958], [4.44, 0.472, 10.532], [0.59, 2.769, 7.929], [10.373, 3.712, 5.632], [3.318, 7.335, 13.382], [10.183, 8.895, 5.283], [1.391, 5.526, 13.152], [4.758, 9.593, 12.801], [5.061, 7.229, 15.627], [9.698, 4.646, 21.895], [0.699, 10.22, 16.009], [2.928, 7.167, 15.859], [2.915, 8.936, 16.863], [0.949, 0.511, 22.188], [6.198, 8.419, 23.284], [2.694, 3.173, 23.287], [6.198, 9.893, 21.895], [2.971, 9.123, 19.319], [9.714, 6.78, 19.443], [6.198, 1.921, 21.702], [5.771, 8.872, 18.629], [8.031, 3.094, 16.327], [4.446, 1.876, 23.66], [0.948, 1.881, 23.66], [3.072, 3.702, 18.538], [6.369, 2.02, 19.612], [9.698, 3.175, 23.287], [2.699, 9.896, 21.901], [1.166, 9.839, 17.909], [6.195, 3.172, 23.286], [0.451, 0.46, 13.424], [0.948, 7.129, 23.66], [9.701, 8.424, 23.289], [2.42, 2.084, 19.5], [2.698, 1.923, 21.701], [6.134, 1.51, 14.22], [4.448, 0.509, 22.186], [4.446, 5.758, 22.18], [7.777, 9.679, 17.837], [6.201, 7.17, 21.698], [7.248, 5.504, 15.763], [7.944, 1.876, 23.658], [4.258, 10.146, 18.006], [6.1, 6.068, 17.816], [4.255, 4.61, 17.335], [7.949, 7.126, 23.654], [0.947, 5.762, 22.184], [6.295, 7.186, 19.604], [0.944, 4.323, 23.713], [7.911, 0.649, 20.103], [1.0, 5.966, 20.107], [9.508, 5.458, 17.95], [4.446, 4.317, 23.708], [6.568, 1.717, 16.18], [5.912, 3.541, 18.351], [9.704, 1.925, 21.703], [2.699, 8.422, 23.287], [8.226, 8.181, 19.164], [7.831, 5.824, 20.024], [0.937, 0.59, 20.056], [8.218, 2.998, 19.156], [7.946, 4.319, 23.709], [7.338, 8.13, 16.522], [9.7, 9.896, 21.9], [9.634, 0.049, 18.16], [9.582, 9.075, 11.873], [6.197, 4.643, 21.895], [2.593, 7.212, 19.549], [4.889, 3.144, 15.969], [4.449, 7.124, 23.653], [2.697, 7.173, 21.7], [9.709, 7.175, 21.701], [4.456, 1.092, 19.841], [7.947, 5.758, 22.182], [4.475, 6.321, 20.078], [2.695, 4.645, 21.898], [7.948, 0.508, 22.187], [4.45, 9.566, 23.712], [7.946, 9.568, 23.712], [0.95, 9.571, 23.717], [7.761, 4.476, 17.749], [6.068, 9.322, 14.813], [4.771, 0.371, 16.107], [2.953, 5.08, 15.862], [8.261, 4.126, 14.187], [9.681, 1.624, 19.515], [3.193, 6.463, 17.8], [2.263, 1.629, 15.041], [2.871, 8.047, 9.429], [7.756, 0.115, 15.933], [0.645, 8.01, 18.62], [0.866, 4.335, 16.928], [0.615, 2.84, 18.822], [1.023, 7.116, 15.158], [2.524, 9.129, 11.521], [0.701, 10.282, 11.161], [6.386, 0.765, 18.035], [8.72, 0.24, 13.488], [4.141, 1.892, 14.562]]}, "structure_after_r2SCAN": {"cell_angstrom": [10.5, 10.5, 29.0], "elements": "Si Si Si O O Si O Si O O O O O Si O Si O Si O O O Si O O Si O O O O O Si Si Si O Si Si O Si O O O O Si O Si O O O O O Si Si O O O Si Si O O O Si O O Si O O O O O O O O O O Hf O Hf Hf Hf O O Hf O O O O O O Hf Hf O Hf Hf O O Hf Hf O O Hf Hf Hf O O O Hf O Hf O Hf Hf O O O O O Hf O O Hf O O O O O O O O O O Hf O O O O O Hf O O Hf O O O Hf Ca O O Ca Sn O O Ca O O Ca O O O Ca O Ca Sn", "tags": "011111111000010101011101111100100011001111100111110000000001000010010111211122221121122112212122121221212111221211121122111121211211222121222221111111111111111111", "positions_angstrom": [[6.223, 4.49, 6.652], [6.24, 4.291, 9.768], [8.554, 2.756, 10.839], [3.86, 4.89, 12.465], [7.505, 8.678, 13.328], [2.434, 5.259, 9.581], [0.865, 5.127, 9.259], [0.087, 6.137, 13.953], [10.076, 4.866, 14.789], [4.187, 0.811, 6.001], [7.568, 8.087, 6.103], [6.368, 3.982, 8.18], [7.666, 4.291, 5.904], [6.273, 6.944, 16.036], [9.73, 7.758, 7.584], [5.267, 9.775, 11.218], [4.166, 2.169, 8.195], [1.265, 0.348, 14.428], [9.373, 4.705, 7.838], [7.669, 4.074, 10.477], [3.531, 2.306, 12.436], [3.085, 8.974, 12.757], [4.89, 8.663, 6.456], [9.282, 6.658, 13.047], [8.504, 7.955, 12.296], [3.252, 5.978, 8.458], [7.606, 7.341, 11.02], [6.818, 10.136, 10.938], [3.679, 10.112, 8.295], [10.27, 10.38, 7.312], [7.451, 0.11, 9.48], [9.988, 9.17, 8.325], [6.169, 7.696, 6.912], [6.127, 0.39, 8.477], [6.324, 7.305, 10.053], [3.873, 3.549, 11.492], [9.416, 6.224, 5.554], [9.2, 7.764, 6.049], [9.998, 3.17, 10.22], [2.799, 3.833, 10.312], [2.432, 9.693, 14.025], [8.517, 2.435, 12.392], [2.686, 6.012, 12.391], [8.571, 9.499, 9.002], [10.389, 3.931, 8.851], [5.076, 8.276, 10.586], [8.162, 1.501, 9.842], [5.762, 5.808, 10.024], [2.515, 6.384, 10.835], [2.304, 0.994, 17.647], [9.216, 4.729, 6.208], [3.746, 9.859, 6.675], [6.428, 7.874, 8.535], [5.076, 3.48, 6.046], [2.205, 9.547, 6.134], [0.645, 10.102, 5.978], [0.906, 2.618, 6.309], [0.977, 9.071, 8.946], [0.717, 1.18, 5.506], [5.265, 3.338, 10.659], [3.995, 2.358, 6.575], [5.842, 6.102, 6.614], [2.51, 2.918, 6.183], [4.596, 0.791, 8.958], [4.437, 0.502, 10.522], [0.59, 2.769, 7.929], [10.373, 3.712, 5.632], [3.173, 7.376, 13.221], [10.183, 8.895, 5.283], [1.239, 5.6, 12.914], [4.644, 9.606, 12.714], [4.884, 7.424, 15.353], [9.415, 4.769, 21.563], [0.431, 10.308, 15.701], [2.746, 7.306, 15.568], [2.677, 9.058, 16.604], [0.666, 0.634, 21.856], [5.915, 8.543, 22.953], [2.411, 3.296, 22.956], [5.915, 10.017, 21.564], [2.684, 9.248, 19.034], [9.448, 6.92, 19.134], [5.915, 2.044, 21.371], [5.504, 9.019, 18.362], [7.806, 3.249, 16.051], [4.163, 2.0, 23.328], [0.665, 2.005, 23.328], [2.783, 3.799, 18.15], [6.09, 2.169, 19.294], [9.415, 3.298, 22.956], [2.416, 10.019, 21.57], [0.903, 9.957, 17.616], [5.912, 3.295, 22.955], [0.366, 0.574, 13.138], [0.665, 7.253, 23.329], [9.418, 8.547, 22.957], [2.161, 2.21, 19.178], [2.415, 2.047, 21.37], [5.926, 1.6, 13.954], [4.165, 0.633, 21.855], [4.163, 5.881, 21.849], [7.518, 9.841, 17.623], [5.918, 7.293, 21.366], [7.066, 5.664, 15.486], [7.661, 2.0, 23.327], [3.989, 10.269, 17.716], [5.846, 6.206, 17.506], [4.037, 4.735, 17.032], [7.666, 7.25, 23.322], [0.664, 5.886, 21.853], [6.025, 7.313, 19.29], [0.661, 4.447, 23.382], [7.632, 0.764, 19.761], [0.724, 6.079, 19.781], [9.267, 5.597, 17.653], [4.163, 4.441, 23.377], [6.383, 1.862, 15.882], [5.661, 3.716, 18.09], [9.421, 2.049, 21.372], [2.416, 8.545, 22.955], [7.953, 8.327, 18.935], [7.556, 5.936, 19.688], [0.67, 0.728, 19.738], [7.959, 3.124, 18.858], [7.663, 4.442, 23.378], [7.143, 8.265, 16.324], [9.417, 10.019, 21.569], [9.392, 0.181, 17.876], [9.527, 9.07, 11.797], [5.914, 4.766, 21.563], [2.312, 7.336, 19.228], [4.668, 3.244, 15.705], [4.166, 7.248, 23.322], [2.414, 7.296, 21.369], [9.426, 7.299, 21.37], [4.178, 1.222, 19.533], [7.664, 5.881, 21.851], [4.2, 6.428, 19.749], [2.412, 4.769, 21.567], [7.665, 0.631, 21.856], [4.167, 9.69, 23.38], [7.664, 9.691, 23.381], [0.667, 9.695, 23.386], [7.525, 4.633, 17.473], [5.946, 9.46, 14.615], [4.546, 0.462, 15.82], [2.838, 5.24, 15.499], [8.146, 4.285, 13.931], [9.417, 1.763, 19.201], [2.895, 6.548, 17.499], [2.069, 1.702, 14.844], [2.872, 8.07, 9.32], [7.571, 0.257, 15.706], [0.376, 8.131, 18.313], [0.704, 4.504, 16.75], [0.35, 2.976, 18.534], [0.836, 7.208, 14.925], [2.46, 9.172, 11.343], [0.619, 10.306, 11.008], [6.108, 0.927, 17.73], [8.684, 0.266, 13.411], [3.937, 1.931, 14.35]]}, "run_times": ["melt and quench of 2 cells with the learned potential PET-MAD, 64 runs (162 atoms): 1,901 to 6,134 s each on 4 vCPUs (AMD EPYC, Intel Xeon).", "r²SCAN relaxation, 128 runs (162 atoms): 123 to 1,045 s each on 16 vCPUs (AMD EPYC, Intel Xeon).", "HSE06 single point, 4 runs (162 atoms): 644 to 1,051 s each on 16 vCPUs (Intel Xeon)."]}